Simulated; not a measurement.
{"property": "capture of carriers at a defect's level", "host": "rock-salt MgO", "formula": "MgO", "space_group": "Fm-3m", "defect": "N on a site of O", "symbol": "N_O", "level": "(+3/+2)", "series": ["Capture at the levels of N_O in rock-salt MgO", "Capture at the (+3/+2) level of N_O in rock-salt MgO, alone and with a neighbouring defect", "Capture at the (+3/+2) level of defects on a site of O in rock-salt MgO", "Capture at the (+3/+2) level of N on an anion's site, in several hosts"], "method": "Every value is calculated by DFT, and not measured, in our plane-wave PAW DFT code. Each is under its method's name: the screened hybrid HSE06; DD-r²SCAN, which is r²SCAN with a share of 1/ε∞ = 0.333 of unscreened exact exchange; the middle-range hybrid HISS; or plain r²SCAN, whose gap is too narrow. The cell has 160 sites, on r²SCAN's lattice, with one mean-value k-point and smooth cutoffs centred on 510 eV (HSE06 and HISS) and 540 eV (DD-r²SCAN and r²SCAN). Each charge's start came from a search of many sites, shapes and spins in r²SCAN and HSE06, on an earlier build. HSE06 relaxed those starts. To find two states that a downhill path joins, one charge's structure is then given the other charge and relaxed. Each method relaxed both states at those spins, and followed each along the line through the minima, with closed shells kept unpolarised. Lower electronic states were searched for at both minima's structures, and not at the other points. The points take a looser SCF tolerance than the default, which moved a test's energy by under 0.2 meV. Where the carrier leaves its orbital on the defect, the difference of the two curves is extended as a straight line. Levels have Kumagai and Oba's correction (Phys. Rev. B 89, 195205), and count from that method's own band edges. The ions beyond the cell are added, as a second vibration that a point charge displaces, to the relaxation energies, Huang–Rhys factors, light, barriers and cross-sections. Cross-sections follow Alkauskas, Yan and Van de Walle (Phys. Rev. B 90, 075202), on each method's anharmonic curves. All take HSE06's electron–phonon coupling with the bands within 26 meV of the edge, uncorrected for the cell's charge, and a point charge's Sommerfeld factor at HSE06's harmonic mean mass. That analysis is by our own code. There is no spin–orbit coupling, dispersion term, vibrational entropy or narrowing of the gap by vibrations.", "lab_check": {"result": "This kind missed most of the marks that were set before it was compared with measurements. Only its levels passed. The figures are HSE06's, mostly for Si, Ge and GaN, and no gate oxide or silicon nitride was checked.", "levels": "Passed in HSE06 and DD-r²SCAN, and missed in the other two. 55 of 57 were found, and missed by 0.13 eV on average (10% of the gap), and by up to 0.67. DD-r²SCAN's missed by 0.13, HISS's by 0.18 and r²SCAN's by 0.28. Differences within a host missed by 0.14 eV, which is 90% of their mean size, though those over 0.2 eV had the right sign in 93% of pairs. The only three in oxides (Ga₂O₃ and ZnO) were all about 0.4 eV too shallow (34 to 71% of their depth). HSE06's gaps of GaN and AlN are 8% too narrow, and the other hybrids' 5 to 16% too wide. Oxides' gaps may be further off.", "relaxation_energies": "Missed. 20 were too large by 0.17 eV on average (53% of the measured mean), as an offset and not a factor, and the other hybrids' were larger still. In GaN about 0.07 eV of that comes from how the measured ones are defined. Changes within a host were good to 28%, and those over 0.1 eV had the right sign in 96% of pairs. Ten phonon energies were 37% too low, largely as they leave out the ions beyond the cell.", "light": "Missed. All 16 energies were too low, by 0.45 eV on average (17%; DD-r²SCAN's missed by 12% and HISS's by 11%) and by up to 1.3 in ZnO, though changes over 0.2 eV within a host all had the right sign. Ten widths in GaN were within 11% on average, but their order was unreliable.", "cross_sections": "Missed badly. 30 of 44 got a value. The 16 that release under three times their relaxation energy were off by a median factor of 10, and by up to 10⁵. The other 14 were off by a median factor of about 6,000, and by up to 10¹⁰ or more, nearly all too low, as were all 7 at attractive centres.", "barriers": "Missed. The cross-sections' own had a value for only 11, which missed by 0.02 eV on average, or as much as their size. Of the 16 classical barriers on the curves, 8 were under 0.1 eV, and the rest were 0.12 to 2.3 eV. So a high barrier or a small cross-section here doesn't show that the real capture is slow."}, "known_error": "A random sample, of 69 levels of 25 defects, was repeated in HSE06 in a cell about twice as large, at one k-point. In gaps over 2 eV the levels moved by 0.3% of the gap on average, the relaxation energies by 1.5% of their mean and the barriers by 5% of theirs. In narrower gaps those were 1.3%, 7% and 27%, the last mostly in a few cases. Cross-sections typically moved under twofold, but at worst by over 10⁵ (in Ge). By the later, fuller set of those repeats, about one in nine distances between the minima, and one in seven Huang–Rhys factors, moved by 10% or more. Searching 26 crossings in all coordinates changed their barriers by about 20% of their mean, and lowered 5 by over 0.1 eV. In a small cell, VASP's HSE06 repeated 172 sums of the two relaxation energies to 0.3% of their mean in the wider gaps, and to 0.5% in the narrower. In one more it ended in another electronic state, and was 55% higher. A barrier that rests on an extended curve is rough. Searching 61 defects again, with three times the random moves, found a lower state at 7 of their 183 stable charges (4%).", "definitions": "Q is the mass-weighted distance along the straight line from the higher charge's minimum (x = 0) to the lower's (x = 1). A charge's relaxation energy is its energy at the other's structure above its own minimum. Its phonon energy is from the cell's curvature along Q about that minimum, and its Huang–Rhys factor counts the phonons in its relaxation. A barrier on the curves is the least classical energy at which the two states meet, with the carrier at its band's edge. Tunnelling or a crossing off the line can make a real activation energy far lower, and a repulsive centre's field adds to it. Marcus's is (released − λ)²/4λ, for the mean relaxation energy λ, where the two are within twofold. A capture is inverted if it releases more than the final charge's relaxation energy. Light's energies are vertical ones, between the level and that band's edge. They're given where they lie in the gap and both charges keep the carrier on the defect, and don't show that it glows. A width is at half height, for a Gaussian. It takes one vibration along the line for all those in the cell, and so is narrower than they would give wherever soft and stiff ones both take part. A cross-section is for direct capture by many phonons alone, into one final structure, and is the coefficient over √(3kT/m), with the density-of-states mass. It leaves out capture through excited or hydrogen-like states, other vibrations, Auger capture and light, so a real one can be far larger. The carrier is taken to be in its band, though many oxides trap holes by themselves. A host's atom between the sites, with an empty site beside it, has sometimes just swung aside by about 1 Å, with its bonds whole. A small v is a vacancy.", "notes_with_values_in_HSE06_unless_they_name_another_method": ["Some of these results are doubtful; see the notes after them."], "band_gap_eV": {"HSE06": 6.54, "DD-r²SCAN": 8.62, "HISS": 7.81, "r²SCAN": 5.69}, "level_above_valence_band_eV": {"HSE06": 0.45, "DD-r²SCAN": 1.28, "HISS": 0.95, "r²SCAN": -0.57}, "distance_between_the_minima_u½Å": {"HSE06": 5.11, "DD-r²SCAN": 5.09, "HISS": 5.15, "r²SCAN": 4.95}, "longest_move_of_an_atom_Å": {"HSE06": 0.85, "DD-r²SCAN": 0.85, "HISS": 0.86, "r²SCAN": 0.84}, "part_of_each_relaxation_energy_from_ions_beyond_the_cell_eV": 0.42, "states": [{"charge": 3, "net_spin_μB": 0, "structure_in_HSE06": "One N lies between the sites, with 2 O at 1.49 Å and 4 Mg at 1.88 to 2.48 Å. A 6-fold site of O is empty, 1.43 Å from the N.", "relaxation_energy_eV": {"HSE06": 2.1, "DD-r²SCAN": 2.53, "HISS": 2.58, "r²SCAN": 1.17}, "phonon_energy_meV": {"HSE06": 72, "DD-r²SCAN": 76, "HISS": 79, "r²SCAN": 64}, "Huang_Rhys_factor": {"HSE06": 28.0, "DD-r²SCAN": 32.0, "HISS": 32.0, "r²SCAN": 16.0}}, {"charge": 2, "net_spin_μB": 1, "structure_in_HSE06": "One N lies 0.76 Å from a 6-fold site of O, with 1 O at 1.45 Å and 4 Mg at 1.98 to 2.33 Å. Of the host's other atoms, these have drawn apart: Mg–O from 2.10 to 2.85 Å and O–Mg from 2.10 to 2.85 Å.", "relaxation_energy_eV": {"HSE06": 4.49, "DD-r²SCAN": 4.94, "HISS": 4.94, "r²SCAN": 4.43}, "phonon_energy_meV": {"HSE06": 41, "DD-r²SCAN": 43, "HISS": 43, "r²SCAN": 41}, "Huang_Rhys_factor": {"HSE06": 100.0, "DD-r²SCAN": 110.0, "HISS": 110.0, "r²SCAN": 100.0}}], "electron_capture": {"reaction": "N_O(+3) + e⁻ → N_O(+2)", "centre": "attractive", "energy_released_eV": {"HSE06": 6.09, "DD-r²SCAN": 7.34, "HISS": 6.86, "r²SCAN": 6.26}, "barrier_rests_on_an_extended_curve_in": "DD-r²SCAN, HISS and r²SCAN", "barrier_on_the_curves_eV": {"HSE06": "not found, as the level stops moving", "r²SCAN": "0.3 to 0.4, by where the extension begins"}, "Marcus's_barrier_eV": {"DD-r²SCAN": 0.87, "HISS": 0.64}, "emitted_light_eV": {"HSE06": 1.6, "DD-r²SCAN": 2.39, "HISS": 1.92, "r²SCAN": 1.83}, "doubts_on_the_cross_section": "In DD-r²SCAN and HISS the curves cross close to the minimum at which the coupling was taken, where a coupling that is linear in the move vanishes, so the cross-section may be off tenfold or more, mostly by being too small. The coupling was taken at a minimum beyond the stretch over which the curves follow one orbital, so it may be another orbital's. An attractive centre often captures much faster through its hydrogen-like states.", "direct_multiphonon_cross_section_at_300_K_cm²": {"DD-r²SCAN": 3.2e-16, "HISS": 5.6e-15}, "its_range_among_the_hybrids_in_decades": 1.2, "in_HSE06": {"coupling_eV_per_u½Å": 0.31, "coupling_taken_at": "N_O(+3)", "Sommerfeld_factor_at_300_K": 30.0}}, "hole_capture": {"reaction": "N_O(+2) + h⁺ → N_O(+3)", "centre": "repulsive", "energy_released_eV": {"HSE06": 0.45, "DD-r²SCAN": 1.28, "HISS": 0.95, "r²SCAN": -0.57}, "Marcus's_barrier_eV": {"DD-r²SCAN": 0.4, "HISS": 0.53}, "absorbed_light_that_frees_the_carrier_eV": {"HSE06": 4.94, "DD-r²SCAN": 6.23, "HISS": 5.89, "r²SCAN": 3.86}, "doubts_on_the_cross_section": "The coupling was taken at a minimum beyond the stretch over which the curves follow one orbital, so it may be another orbital's. A point charge overstates the repulsion of so heavy or weakly screened a carrier.", "direct_multiphonon_cross_section_at_300_K_cm²": {"HSE06": "under 1e-24", "DD-r²SCAN": "under 1e-24", "HISS": "under 1e-24", "r²SCAN": "under 1e-24"}, "in_HSE06": {"coupling_eV_per_u½Å": 0.012, "coupling_taken_at": "N_O(+3)", "Sommerfeld_factor_at_300_K": 5.8e-06}}, "agreement_between_methods": {"the_level_lies": {"in the gap's lower half": "HSE06, DD-r²SCAN and HISS", "outside the gap": "r²SCAN"}, "the_lower_barrier_on_the_curves_is": {"the electron's": "DD-r²SCAN and HISS"}, "the_electron's_capture_is": {"inverted": "HSE06, DD-r²SCAN, HISS and r²SCAN"}, "the_hole's_capture_is": {"not inverted": "HSE06, DD-r²SCAN, HISS and r²SCAN"}, "range_of_λ_among_the_hybrids_as_percent_of_its_mean": 13}, "atoms_in_HSE06": {"orbital_that_takes_the_carrier": "By Löwdin's projections at x = 0.5 and one k-point, which can make like atoms differ, it has 54% on N1 (mostly p), 25% on O1 (mostly p) and 9% on O2 (mostly p), and 1% on the half of the atoms that is furthest from the defect.", "bonds_and_near_distances_that_change_most_Å_from_+3_to_+2": ["O1–N1 1.489 → 2.722", "Mg5–N1 3.142 → 2.333", "Mg7–N1 2.481 → 3.064", "O1–Mg10 2.549 → 2.102", "O2–Mg8 2.422 → 2.852", "Mg9–O1 2.432 → 2.104"], "columns": "atom | place at x = 0, in Å from the defect's middle | move to x = 1, in Å | moments at x = 0 and 1, in μB | Bader charges likewise", "nearest_atoms": ["N1 | -0.29 0.29 -0.58 | 0.05 -0.59 0.62 | 0.00 0.64 | -0.49 -0.82", "O2 | -1.51 -0.14 -1.32 | 0.24 -0.15 0.33 | 0.00 0.14 | -1.11 -1.05", "Mg1 | 0.64 -0.65 -1.91 | -0.10 0.35 0.13 | 0.00 0.01 | 1.71 1.72", "Mg2 | -1.98 -0.21 0.69 | -0.09 -0.08 0.13 | 0.00 0.01 | 1.73 1.72", "Mg3 | 0.21 1.98 0.69 | 0.06 -0.06 -0.15 | 0.00 0.03 | 1.73 1.74", "Mg4 | 2.57 -0.30 0.56 | -0.03 0.01 -0.02 | 0.00 0.00 | 1.73 1.73", "Mg5 | 0.29 -2.57 0.56 | -0.02 0.06 -0.01 | 0.00 0.03 | 1.73 1.74", "Mg6 | 0.28 -0.29 2.88 | -0.03 0.00 -0.06 | 0.00 0.00 | 1.73 1.73", "Mg7 | -1.92 1.93 -1.50 | 0.16 -0.04 0.01 | 0.00 0.01 | 1.74 1.74", "O3 | -1.90 1.90 0.63 | 0.06 -0.06 -0.03 | 0.00 0.02 | -1.72 -1.72", "Mg8 | -1.78 -0.29 -3.72 | 0.00 -0.01 -0.07 | 0.00 0.00 | 1.74 1.73", "Mg9 | 0.29 1.79 -3.73 | 0.02 0.05 0.07 | 0.00 0.00 | 1.74 1.74", "Mg10 | 0.28 4.05 -1.51 | 0.03 -0.11 -0.04 | 0.00 0.00 | 1.74 1.74"]}, "curves_in_HSE06": {"columns": "x | Q in u½Å | the cell's energy in eV above its own minimum, of N_O(+3) | of N_O(+2). Brackets mark a point that the curve leaves out, as one charge's electrons are changing their state there or before it, and a dash one that wasn't obtained.", "points": ["-0.30 | -1.55 | 2.675 | (6.954)", "-0.24 | -1.24 | 1.459 | (5.739)", "-0.18 | -0.90 | 0.630 | (4.892)", "-0.13 | -0.66 | 0.303 | (4.541)", "0.00 | 0.00 | 0.000 | (4.070)", "0.12 | 0.64 | 0.152 | 3.529", "0.25 | 1.28 | 0.460 | 2.548", "0.38 | 1.92 | 0.789 | 1.722", "0.50 | 2.56 | 1.078 | 1.106", "0.62 | 3.20 | 1.298 | 0.643", "0.75 | 3.84 | 1.447 | 0.301", "0.88 | 4.48 | 1.557 | 0.080", "1.00 | 5.11 | 1.680 | 0.000", "1.17 | 5.98 | (1.982) | 0.162", "1.32 | 6.76 | (2.487) | 0.617", "1.48 | 7.55 | (3.284) | 1.414", "1.63 | 8.36 | (4.445) | 2.607"]}, "host_crystal": {"primitive_cell_Å": ["2.1019 -2.1019 0.0000", "-2.1019 0.0000 -2.1019", "2.1019 2.1019 0.0000"], "supercell_matrix": [[1, 4, 5], [-1, -2, 3], [3, -2, -1]], "nearest_image_Å": 12.6, "means_over_directions_in_r²SCAN": {"optical_permittivity": 3.01, "static_permittivity": 9.8, "mean_longitudinal_optical_phonon_meV": 89}, "masses_of_one_band_and_valley_in_HSE06": {"electron": {"density_of_states": 0.36, "harmonic_mean": 0.36}, "hole": {"density_of_states": 2.3, "harmonic_mean": 0.86}}}, "notes_on_the_results": {"notes_with_values_in_HSE06_unless_they_name_another_method": ["In N_O(+3), N has left its site.", "In r²SCAN the search's lowest N_O(+3) had a net spin of 2 μB, but that method's values here are at HSE06's spin.", "At the other charge's structure N_O(+3) has a lower electronic state than the one whose values are given: by 0.55 eV in HSE06 (net spin 2 μB), 0.92 eV in DD-r²SCAN (net spin 2 μB), 0.78 eV in HISS (net spin 2 μB) and 0.44 eV in r²SCAN (net spin 2 μB).", "N_O(+2) is never the lowest charge (a negative U), by at least 0.16 eV: +3 and +1 are equal at 0.29 eV from the valence band's edge.", "In HSE06 the level stops moving along the line before it reaches the conduction band. An excited state, which an extended curve may follow, or other motions could still take it there, so this doesn't show that electrons are captured slowly.", "In HSE06, DD-r²SCAN, HISS and r²SCAN the carrier changes its orbital on the defect between the minima. The curves keep to one orbital, so barriers beyond that change are less sure.", "In HSE06, DD-r²SCAN, HISS and r²SCAN an atom moves by over 0.6 Å, so one straight vibration describes the change only roughly.", "In r²SCAN the level lies outside the gap, so one of the two charges would give up its carrier to a band.", "In r²SCAN the relaxation energy of N_O(+3) is from a calculated point that the curves leave out, where the carrier has partly spread. The extended curve passes above it, at 1.44 eV, since the spreading lowers that point and the extension can overshoot."]}, "run_times": ["HSE06 relaxation and search for lower electronic states in our DFT code, 3 runs (160 atoms): 21 to 32 s each on one H100.", "HSE06 in our DFT code: both charges' relaxations, the points of both curves, and the searches for lower electronic states (160 atoms): 266 s on one H100.", "HSE06 relaxation of the perfect supercell, and band edges in the primitive cell, in our DFT code (160 atoms): 14 s on one H200.", "HSE06 electron–phonon couplings with the band edges in our DFT code (160 atoms): 48 s on one H100.", "DD-r²SCAN in our DFT code: both charges' relaxations, the points of both curves, and the searches for lower electronic states (160 atoms): 434 s on one H100.", "DD-r²SCAN relaxation of the perfect supercell, and band edges in the primitive cell, in our DFT code (160 atoms): 20 s on one H200.", "HISS in our DFT code: both charges' relaxations, the points of both curves, and the searches for lower electronic states (160 atoms): 358 s on one H100.", "HISS relaxation of the perfect supercell, and band edges in the primitive cell, in our DFT code (160 atoms): 35 s on one H200.", "r²SCAN in our DFT code: both charges' relaxations, the points of both curves, and the searches for lower electronic states (160 atoms): 956 s on 32 vCPUs (AMD EPYC 9755).", "r²SCAN relaxation of the perfect supercell, and band edges in the primitive cell, in our DFT code (160 atoms): 13 s on 32 vCPUs (AMD EPYC)."]}